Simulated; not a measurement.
{"formula": "CaPS4", "space_group": "P-1", "property": "Bader charges", "method": {"name": "r²SCAN+rVV10, with Bader's analysis of the density", "program": "our DFT code", "known_error": "In our tests on over 100 crystals, our DFT code's and VASP's mean charges of an element differed by 0.01 e in the median, and by about 0.3 e at most, in perchlorates, where our DFT code's match a calculation with all the electrons."}, "notes": ["Sites are numbered by element in the order of the structure's list, and are given only where an element's atoms differ by 0.05 e or more.", "A Bader charge is not an oxidation state: in a salt it's usually smaller, and in an alloy it also counts how the atoms share the space.", "Our own script averages the atoms' charges, and gives any maximum of the density on a bond between two like atoms of a non-metal or metalloid to those atoms.", "The remaining notes are on the crystal's structure and ground state.", "The gap in r²SCAN+rVV10 is typically 20 to 30% too narrow, by our tests."], "caution": "The crystal's structure or ground state is in some doubt; see the notes after the results.", "values": {"mean_charges_e": {"Ca": 1.54, "P": 1.6, "S": -0.79}, "charges_of_unlike_sites_e": {"S1": -0.39, "S2": -0.89, "S3": -0.93, "S4": -0.93}, "mean_basin_volumes_Å3": {"Ca": 14.0, "P": 10.1, "S": 31.0}}, "structure": {"cell": {"a": 6.355, "b": 6.76, "c": 7.559, "alpha": 95.67, "beta": 90.94, "gamma": 112.09}, "sites": [["Ca", "2i", 0.017, 0.2413, 0.3441], ["P", "2i", 0.1547, 0.824, 0.2344], ["S", "2i", 0.1424, 0.6367, 0.9807], ["S", "2i", 0.166, 0.2133, 0.7016], ["S", "2i", 0.2917, 0.6925, 0.4119], ["S", "2i", 0.3504, 0.1186, 0.1847]], "relaxed_in": "r²SCAN+rVV10", "starting_structure": "a calculated one from the Alexandria database"}, "ground_state": {"method": "r²SCAN+rVV10", "program": "our DFT code", "energy_above_hull_meV_per_atom": 85, "magnetic_order": "none"}, "notes_on_the_results": {"notes": ["The remaining notes are on the crystal's structure and ground state.", "The crystal's relaxation moved far from the starting structure."]}, "run_times": {"this_property": ["Our DFT code, r²SCAN+rVV10 single point with Bader charges (12 atoms, 144 k-points): 13 s on 16 vCPUs (AMD EPYC)."]}}